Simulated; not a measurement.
{"formula": "YCu2", "space_group": "Imma", "property": "electric field gradients and quadrupole couplings", "method": {"name": "r²SCAN", "program": "dft", "known_error": "In our tests on 74 crystals, 83 quadrupole couplings of various elements lay typically 10% from the measured ones, and within 25% four times in five, though small ones can be far off."}, "notes": ["The gradients are for atoms at rest. Vzz is the tensor's principal value of largest size. A coupling is the size of eQVzz/h, for the isotope's tabulated quadrupole moment Q (Stone, IAEA, INDC(NDS)-0833, 2021)."], "caution": "Some of these results are doubtful; see the notes after them.", "structure": {"cell": {"a": 4.294, "b": 6.83, "c": 7.214}, "sites": [["Y", "4e", 0, 0.25, 0.0446], ["Cu", "8h", 0, 0.0539, 0.6651]], "relaxed_in": "r²SCAN", "starting_structure": "a measured one from the Crystallography Open Database"}, "values": {"sites": {"Y": {"Vzz_1e21_V_per_m2": 0.91, "asymmetry": 0.61}, "Cu": {"Vzz_1e21_V_per_m2": 3.46, "asymmetry": 0.26, "Vzz_axis": "at 80° to its shortest bond (to Cu)", "isotope": "63Cu", "quadrupole_coupling_size_MHz": 18.4, "highest_NQR_line_MHz": 9.31}}}, "ground_state": {"method": "r²SCAN", "program": "dft", "energy_above_hull_meV_per_atom": 0, "magnetic_order": "none"}, "notes_on_the_results": {"notes": ["By Löwdin's projections, Cu's d orbitals hold 9.73 electrons, and dxy + dx²−y² − (dxz + dyz)/2 − dz² is 0.00, with z along the axis of Vzz. These counts move charge from anions to cations, so they compare only between sites with like neighbours, and to about 0.03 electron. A positive imbalance makes Vzz more positive, but uneven p orbitals, which aren't counted, often outweigh it.", "At Y, a coarser mesh of k-points may change the gradient by up to a quarter, or by 0.04 × 10²¹ V/m² where it is small.", "The remaining notes are on the crystal's structure and ground state.", "Learned potentials relaxed some other structures of this formula and put them higher, and DFT didn't calculate them, so one may still be lower."]}, "run_times": {"this_property": ["r²SCAN single point with electric field gradients, 2 runs (6 atoms): 8 s (2,048 k-points) and 11 s (4,000 k-points) on 16 vCPUs (AMD EPYC).", "r²SCAN single point (6 atoms, 864 k-points): 25 s on 4 vCPUs (Intel Xeon).", "Together these used 6.7 vCPU-minutes."]}}